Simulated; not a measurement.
{"formula": "CaCePt2As2", "space_group": "P-3m1", "property": "optical response and colour of a metal", "method": {"name": "r²SCAN", "program": "dft", "known_error": "In our tests on 21 metals, its reflectance near 633 nm missed the measured one by 4 percentage points in the median, but by 19 to 28 in copper, TiN and AuAl₂, and in an earlier test by 38 in VN."}, "notes": ["The spectrum is that of independent particles, without local fields or spin–orbit coupling. The free electrons' damping isn't calculated, but taken as 0.1 eV. The transitions between bands are smeared by 0.1 eV, and their lifetimes, which would smooth peaks and dips, are left out.", "A reflectance is a flat surface's at normal incidence, and the colour is that of its mirror reflection in daylight. They and ε are means over polarisations. The film is free-standing and has that mean ε, and the sunlight is AM1.5G. The sphere is far smaller than the wavelength, and a value for a range is a mean over photon energy. The dip is the lowest clear local minimum from 390 to 750 nm, and its place is only rough.", "These are the figures of the magnetic order that is given, and can change much with that order. The plasma energy and colour can be far off if the moments are false. Correlation, which makes the electrons of a narrow f band heavier, is left out, so the real plasma energies are probably lower. r²SCAN misplaces the f levels of Ce, so the transitions from or to them are unreliable.", "The lowest plasmon is taken as the first energy at which ε₁ rises through zero with an ε₂ under 2, or under 5 if that zero is sharp. The strongest peak of energy loss can lie far higher. Over 8 eV ε₁ often grazes zero, so the plasmon can be many eV wide, and another zero could have counted. Its energy hasn't been tested against measurement.", "The remaining notes are on the crystal's structure and ground state.", "r²SCAN leaves the 4f electron of trivalent Ce at the Fermi level, which can make an insulator a metal. A partly filled 4f shell has several states in r²SCAN, and a calculation can end in one that is up to 0.1 eV per atom above the lowest.", "r²SCAN can give a metal moments that are too large, or that the real one lacks, and can choose the wrong order."], "caution": "The crystal's structure or ground state is in some doubt; see the notes after the results.", "values": {"unscreened_plasma_energy_of_free_electrons_eV": 3.12, "least_unscreened_plasma_energy_over_polarisations_eV": 0.9, "polarisation_of_plasmon_and_onset": "across c", "lowest_plasmon_eV": 14.2, "interband_onset_eV": null, "reflectance_percent": {"450 nm": 33, "550 nm": 43, "633 nm": 45, "650 nm": 46}, "permittivity_at_633_nm": {"ε1": 0.77, "ε2": 13}, "dip_in_reflectance": {"wavelength_nm": 440, "reflectance_percent": 33}, "interband_ε2": {"0.5 eV": 23, "0.75 eV": 20, "1 eV": 28, "1.25 eV": 26, "1.5 eV": 17, "2 eV": 13, "3 eV": 8.5, "5 eV": 7.6}, "colour_CIELAB": {"L*": 71, "a*": 0, "b*": 10, "C*": 10}, "sunlight_absorbed_by_an_opaque_piece_percent": 52, "daylight_through_a_10_nm_film_percent": 39, "width_of_hyperbolic_range_eV": 0.09, "absorption_of_a_small_sphere_in_water_um2_per_um3": {"400 to 700 nm": 18, "700 to 1350 nm": 6.6}, "mean_interband_ε2_from_800_to_2500_nm": 23}, "structure": {"cell": {"a": 4.284, "c": 8.125}, "sites": [["Ca", "1a", 0, 0, 0], ["Ce", "1b", 0, 0, 0.5], ["Pt", "2d", "1/3", "2/3", 0.2534], ["As", "2d", "1/3", "2/3", 0.7507]], "relaxed_in": "r²SCAN", "starting_structure": "a calculated one from the Alexandria database"}, "ground_state": {"method": "r²SCAN", "program": "dft", "energy_above_hull_meV_per_atom": 0, "magnetic_order": "ferromagnetic", "kind_of_order_is_decided_in_this_method": false}, "notes_on_the_results": {"notes": ["The free electrons' plasma energy is 3.12 eV (3.8 across c and 0.9 along c). The plasmon is given for light polarised across c, where the crystal conducts best. That polarisation's ε₁ first rises through zero at 0.78 eV, but with an ε₂ of 28 that is too damped to count as a plasmon. The lowest zero that is sharp, or has little loss, is the plasmon at 14.20 eV.", "Up to 8 eV, the mean ε₂ of the transitions between bands has local peaks of 28 at 1.0 eV and 10 at 3.7 eV. For light polarised across c, the ε₂ of the transitions between bands is already over 1 at 0.3 eV, the lowest energy that is looked at, so no onset is given. A clear window, in which it stays under 1 just above the plasmon, is looked for only where the plasmon lies under 5 eV.", "At 633 nm, by axis, ε is −1.2 + 15i across c and 4.6 + 9.0i along c. Depending on the polarisation, it reflects 51% across c and 34% along c, a contrast of 16 points by the unrounded values.", "The absorption of a small sphere of it in water has no strong, clear peak between 0.5 and 5 eV, but rises to 56 μm² per μm³ by 5 eV. The sphere's plasmon needs ε₁ near −3.5 and a small ε₂.", "From 0.3 eV, the lowest energy that is looked at, to 0.39 eV the crystal is hyperbolic: ε₁ is negative for one polarisation and positive for another, and in both larger in size than ε₂. The loss matters least at 0.30 eV, where ε is −107 + 76i across c and 13 + 8.8i along c. Its upper end is set by the negative ε₁, and just beyond it ε is −50 + 51i across c.", "The remaining notes are on the crystal's structure and ground state.", "The magnetic order is undecided, since the lowest states are too close to rank with confidence."]}, "run_times": {"this_property": ["r²SCAN single point with independent-particle optics (6 atoms, 882 k-points, 65 empty bands, k·p interpolation between the k-points, spin-polarised): 42 min on 4 vCPUs (AMD EPYC)."]}}